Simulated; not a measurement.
{"formula": "Y3Au7Ga4", "space_group": "C2/m", "property": "Bader charges", "method": {"name": "r²SCAN, with Bader's analysis of the density", "program": "our DFT code", "known_error": "In our tests on over 100 crystals, our DFT code's and VASP's mean charges of an element differed by 0.01 e in the median, and by about 0.3 e at most, in perchlorates, where our DFT code's match a calculation with all the electrons."}, "notes": ["Sites are numbered by element in the order of the structure's list, and are given only where an element's atoms differ by 0.05 e or more.", "A Bader charge is not an oxidation state: in a salt it's usually smaller, and in an alloy it also counts how the atoms share the space.", "Our own script averages the atoms' charges, and gives any maximum of the density on a bond between two like atoms of a non-metal or metalloid to those atoms.", "Electrons between the atoms, as in an electride, count as an atom's unless the density has a maximum there.", "The values leave out spin–orbit coupling."], "structure": {"cell": {"a": 16.202, "b": 4.34, "c": 9.359, "beta": 124.33}, "sites": [["Y", "2a", 0, 0, 0], ["Y", "4i", 0.3184, 0, 0.3247], ["Au", "2c", 0, 0, 0.5], ["Au", "4i", 0.1407, 0, 0.4021], ["Au", "4i", 0.3146, 0, 0.9548], ["Au", "4i", 0.4997, 0, 0.7309], ["Ga", "4i", 0.1246, 0, 0.8413], ["Ga", "4i", 0.324, 0, 0.6947]], "relaxed_in": "r²SCAN", "starting_structure": "a calculated one from the Alexandria database"}, "values": {"mean_charges_e": {"Y": 1.81, "Au": -0.93, "Ga": 0.27}, "charges_of_unlike_sites_e": {"Au1": -0.77, "Au2": -1.02, "Au3": -1.09, "Au4": -0.76, "Ga1": 0.24, "Ga2": 0.31}, "mean_basin_volumes_Å3": {"Y": 15.7, "Au": 23.5, "Ga": 15.1}}, "ground_state": {"method": "r²SCAN", "program": "our DFT code", "energy_above_hull_meV_per_atom": 14, "magnetic_order": "none"}, "run_times": {"this_property": ["Our DFT code, r²SCAN single point with Bader charges (14 atoms, 324 k-points): 30 s on 16 vCPUs (AMD EPYC)."]}}